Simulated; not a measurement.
{"formula": "NaDySe2", "space_group": "R-3m", "property": "phonon spectrum", "method": {"name": "harmonic phonons by finite displacements in r²SCAN+rVV10", "program": "Our DFT code for the forces and phonopy 4.13 for the interpolation, with our own scripts for the force constants and sums", "known_error": "In our tests of r²SCAN on insulators without moments, the highest optical frequency at Γ, without any longitudinal shift, was typically 1.3% from the measured one (91 crystals) and the entropy at 298 K 1.2% (62), with nine in ten within about 6 and 4%, but one soft polar mode was 30% too low."}, "notes": ["The force constants are from frozen waves at 8 distinct wavevectors, on a superlattice that is at least 16 Å across.", "The LO–TO splitting is from Born charges and ε∞ found by perturbation theory in our DFT code with r²SCAN.", "The optical frequencies at Γ are without the shift of the longitudinal modes.", "The sums over the modes are given whether or not the crystal survives to each temperature, and leave out anharmonicity and thermal expansion.", "The sums also lack the part of the 4f electrons that are held in the core.", "An instability between the calculated wavevectors could be missed, as could a weak one to a uniform strain.", "The Debye temperature is that of a Debye spectrum with the same mean frequency, and can lie far from the usual one, which rests on the sound waves.", "The dispersion's lines are in the reciprocal axes of the conventional cell, and run from Γ up to the wave that doubles the primitive cell. A point with * is interpolated, which is least sure for the lowest branches, and can make a real mode imaginary. At ζ = 0 the longitudinal modes have their shift for that direction.", "Wavevectors q are in the reciprocal axes of the conventional cell.", "Our tests of these vibrations against measurement had no crystal with a partly filled 4f shell in the core.", "The remaining notes are on the crystal's structure and ground state.", "Dy is calculated as trivalent, with its 4f electrons held in the core, so their moment and levels are left out. Its PAW file is pslibrary's, regenerated with an added f projector that was set by agreement with VASP.", "The gap in r²SCAN+rVV10 is usually too narrow, but the 4f levels that are left out, above all Pr's and Tb's, can really lie inside a wide gap, and make the real one narrower still."], "values": {"has_imaginary_modes": false, "highest_frequency_cm-1": 225, "optical_frequencies_at_gamma_cm-1": [113, 113, 135, 135, 147, 147, 163, 170, 192], "highest_longitudinal_frequency_at_gamma_cm-1": 225, "frequencies_at_zone_boundary_cm-1": {"q = (0, 0, 3/2)": [36, 36, 58, 105, 105, 129, 129, 145, 155, 155, 206, 222], "q = (0, 1/2, 1)": [61, 69, 98, 117, 133, 135, 137, 155, 164, 173, 173, 188], "q = (1/2, 0, 1/2)": [70, 72, 111, 112, 136, 140, 143, 155, 157, 164, 170, 185]}, "dispersion_cm-1": {"(ζ, 0, 0)": {"ζ = 0": [0, 0, 0, 113, 120, 135, 135, 147, 163, 170, 192, 220], "ζ = 3/8*": [66, 68, 101, 112, 135, 139, 142, 147, 156, 168, 173, 197], "ζ = 3/4": [45, 52, 78, 115, 134, 135, 152, 155, 157, 168, 174, 185], "ζ = 9/8*": [42, 42, 57, 105, 117, 130, 141, 152, 154, 157, 195, 214], "ζ = 3/2": [61, 69, 98, 117, 133, 135, 137, 155, 164, 173, 173, 188]}, "(ζ, ζ, 0)": {"ζ = 0": [0, 0, 0, 113, 120, 135, 135, 147, 163, 170, 192, 220], "ζ = 1/6*": [52, 64, 88, 118, 125, 137, 145, 150, 159, 168, 172, 202], "ζ = 1/4": [66, 83, 97, 130, 133, 140, 146, 157, 159, 166, 172, 179], "ζ = 1/3*": [68, 98, 98, 129, 139, 139, 149, 153, 163, 163, 172, 174], "ζ = 1/2": [61, 69, 98, 117, 133, 135, 137, 155, 164, 173, 173, 188]}, "(0, 0, ζ)": {"ζ = 0": [0, 0, 0, 113, 113, 135, 135, 147, 147, 170, 192, 225], "ζ = 3/8*": [14, 14, 21, 111, 111, 134, 134, 149, 149, 165, 195, 225], "ζ = 3/4*": [25, 25, 39, 108, 108, 132, 132, 151, 151, 156, 201, 224], "ζ = 9/8*": [33, 33, 52, 106, 106, 130, 130, 148, 154, 154, 205, 223], "ζ = 3/2": [36, 36, 58, 105, 105, 129, 129, 145, 155, 155, 206, 222]}}, "density_of_states": {"bin_width_cm-1": 20, "percent_of_modes": [0, 1, 6, 9, 6, 9, 17, 24, 19, 6, 2, 0]}, "mean_frequency_cm-1": 132, "mean_frequency_by_element_cm-1": {"Na": 149, "Dy": 104, "Se": 138}, "debye_temperature_of_the_mean_frequency_K": 254, "widest_gap_cm-1": 0, "zero_point_energy_meV_per_atom": 24.6, "vibrational_free_energy_meV_per_atom": {"50 K": 24, "100 K": 19, "200 K": -4, "298 K": -38, "600 K": -188, "1000 K": -446}, "vibrational_entropy_J_per_K_mol_atoms": {"50 K": 4.5, "100 K": 14.3, "200 K": 28.9, "298 K": 38.3, "600 K": 55.4, "1000 K": 68.1}, "isochoric_heat_capacity_J_per_K_mol_atoms": {"50 K": 9.2, "100 K": 18.4, "200 K": 23.0, "298 K": 24.0, "600 K": 24.7, "1000 K": 24.9}, "isochoric_specific_heat_at_298_K_J_per_g_K": 0.28, "mean_on_site_force_constant_N_per_m": {"Na": 31, "Dy": 126, "Se": 95}, "rms_displacement_along_one_axis_at_298_K_Å": {"Na": 0.134, "Dy": 0.091, "Se": 0.092}, "rms_displacement_along_one_axis_at_0_K_Å": {"Na": 0.072, "Dy": 0.035, "Se": 0.042}, "rms_displacement_by_axis_at_298_K_Å": {"Na": {"c": 0.125, "perpendicular to c": 0.138}, "Dy": {"c": 0.103, "perpendicular to c": 0.084}, "Se": {"c": 0.095, "perpendicular to c": 0.09}}}, "structure": {"cell": {"a": 4.103, "c": 20.584}, "sites": [["Na", "3a", 0, 0, 0], ["Dy", "3b", 0, 0, 0.5], ["Se", "6c", 0, 0, 0.2442]], "relaxed_in": "r²SCAN+rVV10", "starting_structure": "a calculated one from the Materials Project"}, "ground_state": {"method": "r²SCAN+rVV10", "program": "our DFT code", "energy_above_hull_meV_per_atom": 0, "magnetic_order_without_4f_moments": "none"}, "notes_on_the_results": {"notes": ["The zone's boundary is listed only where a wave doubles the cell. The softest mode there has 60% of its kinetic energy on Dy and 40% on Se, and moves the atoms mostly perpendicular to c. Dy moves furthest.", "The spectrum has no gap wider than 6 cm⁻¹."]}, "run_times": {"this_property": ["Our DFT code, r²SCAN+rVV10 single point, 19 runs: from 11 s (4 atoms, 256 k-points) to 39 s (8 atoms, 128 k-points) on 4 vCPUs (AMD EPYC), summing to 9.5 min.", "Our DFT code, r²SCAN+rVV10 single point, 15 runs (16 atoms, 64 k-points): 19 to 28 s each on 16 vCPUs (AMD EPYC), summing to 5.7 min.", "Our DFT code, r²SCAN DFPT permittivity and Born charges with their ground state (4 atoms, 108 k-points, 864-point k-mesh for the field's response in a reduced basis, 1,176-point k-mesh for the sum of the electric susceptibility): 3.4 min on 4 vCPUs (AMD EPYC).", "phonopy, phonon spectrum and thermal properties from given force constants (4 atoms): 2 s on 4 vCPUs (AMD EPYC).", "phonopy, phonon density of states from given force constants (4 atoms): 1 s on 4 vCPUs (AMD EPYC).", "phonopy, phonon dispersion from given force constants (4 atoms): 2 s on 4 vCPUs (AMD EPYC).", "Together these used 2.4 vCPU-hours."]}}